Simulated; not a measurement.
{"formula": "SnTe", "space_group": "Pnma", "property": "point defect", "of": {"defect": "Nd on Sn's site"}, "method": {"name": "HSE06 supercell at one k-point, with the atoms held where r²SCAN+rVV10 left them after a search in PBEsol, and corrected for its size, with the 4f electrons of Nd held in the core, as many as Nd³⁺ has", "program": "VASP 6.6.1, with our DFT code for the band gap and the permittivities, and pydefect 0.10.1 for the correction", "known_error": "This sort of defect wasn't checked systematically, but donors' levels deeper than 0.1 eV were 0.3 eV from measured ones on average, and anion vacancies' 0.5 eV; any level at which the 4f shell of Nd gains or loses an electron is missing, and so is any charge that needs one."}, "notes": ["Charges from +1 to −1 were calculated, in a supercell of 48 atoms whose images lie 9.5 Å apart. There, at one mean-value k-point, away from Γ, VASP relaxed eleven defect structures with PBEsol, and then, with r²SCAN+rVV10, the best at each charge that the defect held. A relaxation stops, often at its first step in the second functional, once it is predicted to gain under 4 meV more in the first or 8 meV in the second, and that gain is counted. One that runs out of steps may have up to 50 meV left. The size correction (after Kumagai and Oba) uses a static permittivity of 26 to 54 by axis.", "Only the nearest neighbours are listed, so longer bonds may be left out.", "A shallow level's depth isn't the hybrid's own, since the model takes its mass and permittivity from the study in r²SCAN."], "caution": "Some of these results are doubtful; see the notes after them.", "structure": {"cell": {"a": 12.256, "b": 4.429, "c": 4.748}, "sites": [["Sn", "4c", 0.12, 0.25, 0.0922], ["Te", "4c", 0.358, 0.25, 0.0112]], "relaxed_in": "r²SCAN+rVV10", "starting_structure": "a calculated one from the Open Quantum Materials Database"}, "values": {"host_band_gap_eV": 0.47, "stable_charges": [1, 0], "transition_levels": [{"charges": "+1/0", "above_valence_band_eV": 0.47, "below_conduction_band_eV": 0.0, "kind": "shallow donor"}]}, "ground_state": {"method": "r²SCAN+rVV10", "program": "our DFT code", "energy_above_hull_meV_per_atom": 13, "magnetic_order": "none"}, "notes_on_the_results": {"notes": ["VASP then ran HSE06 on two of the defect's structures and on the perfect cell, with the atoms held. Those are the states that were stable in r²SCAN or might become so, and the hybrid hasn't tested any other charge. The valence-band top is the perfect cell's highest level, moved by r²SCAN's step from its k-point to the true top, and the gap of 0.5 eV is HSE06's by our DFT code. These values leave out spin–orbit coupling, which narrows the ground state's gap by 0.08 eV.", "As the Fermi level rises through the gap, the defect's charge goes from +1 to 0. (+1/0) is shallow: no deeper state of its electron was found, and a hydrogen-like model with a calculated band mass of 0.19 free-electron masses binds it by under 0.01 eV. No negative state was found to be stable in the gap.", "Counting from the valence-band top, the study from r²SCAN+rVV10's energies, in the same gap, has (+1/0) shallow, under 0.01 eV from the conduction-band bottom by a hydrogen-like model.", "At a charge of +1, it has 7 Te at 3.26 to 3.53 Å and 2 Sn at 3.46 Å, where Sn had 5 Te at 2.94 to 3.55 Å, and lies 0.7 Å off the site.", "In HSE06 some of the charge is in a band at a charge of 0, so that state is left out.", "The 4f electrons of Nd are held in the core, so any band edge, level or trapping that they would bring is left out. At a charge of −1 the extra electrons spread widely from each of the search's usual starting structures that settled in PBEsol, whose conduction band lies too low. So four distorted starting structures were relaxed again at a k-point where that band lies 0.57 eV higher. The lowest structure that kept those electrons localised gave no such state back at the usual k-point, with its atoms held. A DX centre isn't ruled out.", "These further numbers aren't settled. A state at a charge of 0 isn't counted, since some of the charge is in a band. If it is counted, then by HSE06's own states, at +1 and 0, (+1/0) lies 0.51 eV inside the conduction band. The energy of so spread an electron depends on the cell. At its one k-point, the perfect crystal's lowest empty level lies 0.78 eV above the conduction-band bottom, and the electron gains up to 0.08 eV by exchange with itself.", "The remaining notes are on the crystal's structure and ground state.", "The crystal lies 13 meV per atom above another structure of this formula, a measured one (COD 4031692) in space group Fm-3m.", "In r²SCAN+rVV10, a gap as narrow as this crystal's is often half the real one, or less."]}, "run_times": {"this_property": ["Our DFT code, r²SCAN single point, 2 runs (8 atoms): 8 s (40 k-points) and 15 s (168 k-points) on 4 vCPUs (AMD EPYC).", "Our DFT code, r²SCAN single point with band energies (8 atoms, 100 k-points, bands at 121 k-points): 8 s on 16 vCPUs (AMD EPYC).", "Our DFT code, r²SCAN single point with band energies, 4 runs (8 atoms): from 10 s (72 k-points, bands at 4 k-points) to 14 s (100 k-points, bands at 10 k-points) on 4 vCPUs, summing to 48 s.", "Our DFT code, HSE06 single point with band energies (8 atoms, 72 k-points, bands at 8 k-points): 3.0 min on 16 vCPUs (AMD EPYC).", "Our DFT code, r²SCAN DFPT Γ-point phonons, permittivity and Born charges with their ground state (8 atoms, 168 k-points, further k-points of its own for the field's response): 1.7 min on 16 vCPUs (AMD EPYC).", "pydefect, finite-size charge corrections, 12 runs: 2 to 4 s each on 4 vCPUs, summing to 32 s.", "Its runs, timed or not, include those on the perfect crystal, and the semilocal search for the defect's structures."]}}